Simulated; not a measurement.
{"title": "Selective deposition: MoO₂Cl₂ [dichlorodioxomolybdenum] on a layer of the inhibitor EtOH [ethanol] on amorphous Al₂O₃ with 7.2 OH per nm²", "layer": {"each_molecule_binds_by": "EtOH + OH* → C₂H₅O* + H₂O", "molecules_in_the_full_cell": 6, "molecules_per_nm2": 5.4, "note": "The layer is taken as given here, whether or not it would form and last at a process's temperature."}, "notation": "A star marks what is bound to the surface, and an inhibitor's group is written as its formula in square brackets.", "series": [{"series": "Selective deposition: MoO₂Cl₂ [dichlorodioxomolybdenum] on a layer of EtOH [ethanol] on each surface", "what_changes": "the surface"}, {"series": "Selective deposition: each precursor on a layer of EtOH [ethanol] on amorphous Al₂O₃ with 7.2 OH per nm²", "what_changes": "the precursor"}, {"series": "Selective deposition: MoO₂Cl₂ [dichlorodioxomolybdenum] on a layer of each inhibitor on amorphous Al₂O₃ with 7.2 OH per nm²", "what_changes": "the inhibitor"}], "method": {"slab": "The slab was cut from a glass that the learned potential PET-MAD-S 1.6 quenched from the melt, and that r²SCAN+rVV10 relaxed to zero stress. Its lower part is held, and carries three split water molecules. That potential placed the water, and annealed the slab, and r²SCAN+rVV10 then chose among several forms. Learned potentials proposed the layer's packing. For this record DFT relaxed all but the 52 held atoms of the slab's 147 (Al₃₆C₁₂H₃₈O₆₁), in a periodic cell of 10.36 by 10.70 Å at 90° (1.11 nm²) that is 30 Å high. Those atoms and that height are the full layer's.", "dft": "Plane-wave PAW DFT, with a cutoff of 540 eV (around which the plane waves fade out), the Γ point alone, Gaussian smearing of 0.01 eV and a dipole correction. Each gas is one molecule in a box, at the same cutoff. Structures were converged on r²SCAN+rVV10's own forces, to 0.05 eV/Å, or at worst 0.1, unless a doubt says otherwise, by our optimiser, in which a learned potential only chooses the next point. Each energy is then a single point with a search for lower electronic states, magnetic ones included. The values in HSE06-D3(BJ), optB88-vdW, rev-vdW-DF2 and ωB97M-V are such single points on r²SCAN+rVV10's structures, and not those methods' own minima or saddles.", "search": "The structures were proposed by the potential PET-MAD (PET-MAD-S 1.6, learned from r²SCAN without spin), with D3(BJ) added. For binding, the whole precursor was dropped on the layer from up to 32 starts, and the lowest were briefly annealed with the layer. A reaction's own start counts as bound too, unless the potential's way in to it has a hump that would hinder it. A lower start behind such a hump is noted, or listed as a reaction if it binds by over 1.8 eV. Each search's energies count from the lowest, in DFT, of a few forms of the layer alone, among them any lower one that it had itself made. These reactions were searched, unless a note says otherwise: up to three sorts with the face itself, at the roomiest places that the layer leaves, and the likeliest of a few sorts of attack on the inhibitor. For each, the precursor was lowered into the layer from up to 32 starts, held with its bonds half made, and annealed. The lowest structures were climbed to saddles, or scanned along those bonds. Where the top was low, the precursor was also drawn back out by stages, to look for a higher point on its way in. DFT then converged the best path's top and its products, but didn't follow the path between them. A saddle has a negative curvature in DFT along the reacting bonds, and may have soft unstable motions besides. Where none was reached, the top is a structure that springs held, without the springs' energy, which can lie above or below the true saddle. Where the way in has a top too, the values are for the one whose free energy at 500 K is estimated to be higher, and each rate takes whichever is higher by its own method and temperature. A second learned potential also annealed some of the best structures, and its structure is used where DFT found that clearly lower. A lower pose or path, or another reaction altogether, may exist.", "states": "All of these are r²SCAN+rVV10's, unless a key names another method. An atom's number is its place in the cell, and a bonded neighbour is any atom within about 1.3 times the sum of the covalent radii, which at a saddle can be a mere contact. Energies count from the surface before the step, with any arriving gas far away. A slab's gap and edges are those of the whole thin slab at its k-points, surface states and underside included, so they aren't the material's own. The dipole is the whole cell's, and is positive where its positive end is on top. The room above a site is the mean distance to the inhibitors' nearest heavy atom from points 1.5, 3 and 4.5 Å above it, each counted up to 6 Å. Positions are those of the precursor and the atoms that hold it, with the vacuum along +z.", "rates": "Rates are by transition-state theory, from each named method's energies on r²SCAN+rVV10's structures, with a value for each temperature. The spread is the range of the methods' logarithms. rev-vdW-DF2 and optB88-vdW are close kin, so their agreement shows little. Gases are ideal, with their translation, rigid rotation, symmetry number and spin. Calculated vibrations are r²SCAN+rVV10's harmonic ones, of the whole molecule and of the surface's light atoms that it engages. A small imaginary one counts as real, and any under 50 cm⁻¹ is raised to that. Estimated vibrations come from a rule of ours, which turns a gas's rigid motions into soft vibrations and is fitted to calculated ones, so their prefactors are only typical ones. On 919 calculated states, most of them outside that fit, it misses the free energy's thermal part by 12% on average (about 13-fold in a rate at 280 °C), and by far more with bulky ligands, so it's shifted to match a like calculated state where there is one. Every site is taken to cover 0.2 nm², to match the calculated one, to ignore its neighbours and to trap each molecule that strikes it while it's empty. Desorption follows from that by detailed balance. “At once” marks a constant over kT/h, about 10¹³ s⁻¹, where this theory fails and no spread is given. A reaction's rate is how fast an unreacted site is converted for good, if that were its only reaction. A product can fall back until its by-product leaves, or until a further step uses it up, which is assumed to take a second. Only the time that a site spends unreacted is counted, so a rate can exceed that step's. The rate includes the wait for a molecule, so it can't exceed the collisions, and methods that all reach that limit may still differ on the barrier. Tunnelling, other conformers and a weakly bound molecule's free gliding are left out, so the spread isn't the whole error. These are single steps on an ideal face, and not rates of growth."}, "known_errors": ["This method's transition states missed our check against measurements: r²SCAN+rVV10 put 18 of 19, mostly of small molecules on silicon and metals, lower against the gas than experiments do, and was off by 0.38 eV on average (76% of their mean size, or 3.7 decades in a rate at 250 °C), and rev-vdW-DF2 by 0.30 eV (59%). A second check judged r²SCAN+rVV10's mean errors by pass marks that we fixed beforehand. Its measurements are mostly of small molecules, and its desorptions mostly of weakly bound ones, near 200 K. The 55 free-energy barriers to desorption from metals were 22% off, mostly too high, which passes, but is no better than guessing one value for all (rev-vdW-DF2 was 30% off, mostly too low, and misses). Without Au and Ag r²SCAN+rVV10's error is 32%, which would miss. The 31 on bare oxides and graphite were 18% off, which passes (rev-vdW-DF2 was 29% off, and misses). The 20 prefactors of desorption were 1.5 decades off, mostly too high, which only just passes, but is no better than guessing one value for all. The 16 free-energy barriers to a first reaction on metals were 26% off, mostly too low, which misses (rev-vdW-DF2 was 26% off, mostly too low, and misses). The 14 free-energy barriers to a layer's decomposition on metals were 51% off, mostly too high, which misses, and is no better than guessing one value for all (rev-vdW-DF2 was 50% off, and misses). The worst was four times too high, in a perfect layer that left its fragments no free site, and 3 more layers gave no value. The 10 chances that a precursor reacts at a collision were 4.2 decades off, too high in 8, which misses, and is no better than guessing one value for all (rev-vdW-DF2 was 4.0 decades off, too high in 8, and misses). About half of those references are our estimates from the dose that saturates a face, whereas the calculation is for its best site. The 12 chances that H₂ or CH₄ reacts at a collision with a metal were 1.6 decades off, too high in 12, which passes (rev-vdW-DF2 was 1.0 decades off, too high in 10, and passes). The 43 full layers' densities were 27% off, which misses. On metals the outcome was right for 42 of 43 molecules that react on heating, and 18 of 27 that leave whole, which misses. Another 5 of its slowest cases hadn't ended. No rate was checked for a precursor of Mo, Ru or Hf, on a native oxide, or for any precursor on a layer.", "The layer is one packing in a small periodic cell, on an ideal slab, and a missing molecule repeats in every cell. A real layer has a range of gaps, and boundaries and dirt, and can spread aside to make room. A co-reactant can also change it, as by hydrolysing a silane's remaining ligands. So these numbers don't say whether a real film grows. No barrier in a layer has been checked against a measurement.", "Forty cases on layers were searched again, from another seed and with twice the effort. In r²SCAN+rVV10, 76 bound states moved by 0.06 eV on average (5% of the binding), and three were lower by 0.2 to 0.9 eV. 126 reactions' tops moved by 0.15 eV (13% of their mean distance from the gas's level): 12 were lower by 0.2 to 1.3 eV, and 14 higher by 0.2 to 1.0. So the fastest rate at 250 °C moved over a hundredfold on 17 of 75 faces. Both searches share their potentials and their rules for sites, and can miss the same path.", "Outside the rates, energies are electronic ones, extrapolated to no smearing, with no zero-point, thermal or entropy terms and no spin–orbit coupling. They hold for this slab and coverage, and the slab's size wasn't varied for this case.", "These are calculated steps on ideal slabs, and no forecast of whether or where a film grows, even where the methods agree. A rule that we built on such steps called 22 of 50 published cases of selective deposition rightly (44%), where always saying “no selectivity” gets 25.", "The Al₂O₃ slab isn't in its lowest form. The values here count from the slab as it was prepared, unless they say otherwise."], "doubts": ["This is one patch of 1.1 nm² of one glass, whose sites differ from each other and from other patches'."], "on_the_full_layer": {"the_layer_alone": {"room_above_the_roomiest_site_Å": 2.7, "gap_eV": {"r²SCAN+rVV10": 3.87, "HSE06-D3(BJ)": 4.9}, "band_edges_from_the_vacuum_eV": {"r²SCAN+rVV10": {"highest_filled": -5.66, "lowest_empty": -1.79}, "HSE06-D3(BJ)": {"highest_filled": -6.45, "lowest_empty": -1.55}}, "dipole_e_Å": -0.05}, "binding": {"value": {"quantity": "adsorption energy of the whole precursor, which is negative where it binds", "eV": {"r²SCAN+rVV10": -0.9, "HSE06-D3(BJ)": -0.94, "optB88-vdW": -0.91, "rev-vdW-DF2": -0.65, "ωB97M-V": -0.99}, "agreement": "The slab's 5 methods with dispersion agree on the sign, and span 0.34 eV, or 38% of r²SCAN+rVV10's value."}, "held_by": "bonding of its Mo to an inhibitor's O and hydrogen bonding of its Cl to the face's H", "shortest_distances_Å": {"its Cl to the face's H": 2.04, "its Mo to an inhibitor's O": 2.04}, "height_of_its_Mo_above_the_undisturbed_layer's_highest_heavy_atom_Å": -1.5, "bader_charge_of_the_bound_molecule_e": -0.2}, "reactions": [{"sort": "exchange of its Cl with the face's O–H", "equation": "O–H* + MoO₂Cl₂ → O–MoO₂Cl* + HCl"}, {"sort": "an attack at the O that anchors the inhibitor, with a ligand going to the face's Al", "equation": "[C₂H₅O]* + MoO₂Cl₂ → Cl* + [C₂H₅O]MoO₂Cl"}], "rates": {"celsius": [250, 400, 550], "gas_pressure_Pa": 10, "log10_collisions_with_a_site_per_second": [4.2, 4.2, 4.1], "the_whole_molecule": {"vibrations": "estimated", "entropy_of_adsorption_J_per_mol_K_at_400_C_and_1_bar": -196, "desorption": {"log10_prefactor_per_second_at_400_C": 18.2, "arrhenius_activation_energy_eV_at_400_C": {"r²SCAN+rVV10": 0.89, "optB88-vdW": 0.9, "HSE06-D3(BJ)": 0.93, "ωB97M-V": 0.98}, "log10_rate_constant_per_second": {"r²SCAN+rVV10": [9.6, 11.6, 12.7], "rev-vdW-DF2": [12.0, "at once", "at once"], "optB88-vdW": [9.5, 11.4, 12.7], "HSE06-D3(BJ)": [9.2, 11.2, 12.5], "ωB97M-V": [8.8, 10.9, 12.2], "spread": [3.2, null, null]}}, "log10_share_of_sites_taken_if_it_did_not_react": {"r²SCAN+rVV10": [-5.4, -7.4, -8.6], "rev-vdW-DF2": [-7.8, -9.3, -10.2], "optB88-vdW": [-5.3, -7.3, -8.5], "HSE06-D3(BJ)": [-5.0, -7.1, -8.4], "ωB97M-V": [-4.5, -6.7, -8.1], "spread": [3.3, 2.6, 2.1]}}, "reactions": [{"equation": "O–H* + MoO₂Cl₂ → O–MoO₂Cl* + HCl"}, {"equation": "[C₂H₅O]* + MoO₂Cl₂ → Cl* + [C₂H₅O]MoO₂Cl, where the inhibitor's group is in square brackets", "vibrations": "estimated", "over_its_transition_state_from_the_bound_molecule": {"log10_prefactor_per_second_at_400_C": 13.2, "arrhenius_activation_energy_eV_at_400_C": {"r²SCAN+rVV10": 0.46, "rev-vdW-DF2": 0.28, "optB88-vdW": 0.32, "HSE06-D3(BJ)": 0.38, "ωB97M-V": 0.58}, "log10_rate_constant_per_second": {"r²SCAN+rVV10": [8.8, 9.8, 10.4], "rev-vdW-DF2": [10.5, 11.1, 11.5], "optB88-vdW": [10.2, 10.8, 11.3], "HSE06-D3(BJ)": [9.6, 10.4, 10.9], "ωB97M-V": [7.7, 8.9, 9.7], "spread": [2.8, 2.2, 1.8]}}, "log10_reverse_rate_constant_per_second": {"r²SCAN+rVV10": [10.0, 10.7, 11.2], "rev-vdW-DF2": [10.4, 11.0, 11.4], "optB88-vdW": [10.7, 11.3, 11.6], "HSE06-D3(BJ)": [10.0, 10.7, 11.2], "ωB97M-V": [9.9, 10.6, 11.1], "spread": [0.8, 0.7, 0.5]}, "log10_chance_that_a_colliding_molecule_reacts_before_it_leaves": {"r²SCAN+rVV10": [-0.9, -1.8, -2.3], "rev-vdW-DF2": [-1.5, -2.3, -2.8], "optB88-vdW": [-0.1, -0.7, -1.4], "HSE06-D3(BJ)": [-0.2, -0.9, -1.6], "ωB97M-V": [-1.1, -2.0, -2.5], "spread": [1.4, 1.6, 1.4]}, "log10_rate_per_site_per_second_if_it_were_the_only_reaction": {"r²SCAN+rVV10": [3.4, 2.4, 1.8], "rev-vdW-DF2": [2.7, 1.8, 1.3], "optB88-vdW": [4.1, 3.4, 2.7], "HSE06-D3(BJ)": [4.1, 3.3, 2.5], "ωB97M-V": [3.1, 2.2, 1.6], "spread": [1.4, 1.6, 1.4]}}]}}, "on_the_layer_with_one_molecule_missing": {"the_layer_alone": {"room_above_the_roomiest_site_Å": 3.8, "gap_eV": {"r²SCAN+rVV10": 3.73, "HSE06-D3(BJ)": 4.76}, "band_edges_from_the_vacuum_eV": {"r²SCAN+rVV10": {"highest_filled": -5.67, "lowest_empty": -1.94}, "HSE06-D3(BJ)": {"highest_filled": -6.47, "lowest_empty": -1.71}}, "dipole_e_Å": -0.14}, "binding": {"value": {"quantity": "adsorption energy of the whole precursor, which is negative where it binds", "eV": {"r²SCAN+rVV10": -0.95, "HSE06-D3(BJ)": -0.94, "optB88-vdW": -1.03, "rev-vdW-DF2": -0.82}, "agreement": "The slab's 4 methods with dispersion agree on the sign, and span 0.21 eV, or 22% of r²SCAN+rVV10's value."}, "held_by": "bonding of its O to the face's Al", "shortest_distances_Å": {"its O to the face's Al": 2.03}, "height_of_its_Mo_above_the_undisturbed_layer's_highest_heavy_atom_Å": -0.2, "bader_charge_of_the_bound_molecule_e": -0.16}, "reactions": [{"sort": "exchange of its Cl with the face's O–H", "equation": "O–H* + MoO₂Cl₂ → O–MoO₂Cl* + HCl"}, {"sort": "an attack at the O that anchors the inhibitor, with a ligand going to the face's Al", "equation": "[C₂H₅O]* + MoO₂Cl₂ → Cl* + [C₂H₅O]MoO₂Cl", "outcome": "DFT converged a saddle, which in the learned potential leads from the whole precursor to the products. On the way in between the inhibitors, the potential found no hump that lay above both its own top of the reaction and a level 1.1 eV under the gas.", "values": [{"quantity": "energy of the saddle, from the layer and the gas apart", "eV": {"r²SCAN+rVV10": -0.53, "HSE06-D3(BJ)": -0.63, "optB88-vdW": -0.63, "rev-vdW-DF2": -0.43}, "agreement": "The slab's 4 methods with dispersion agree on the sign, and span 0.20 eV, or 38% of r²SCAN+rVV10's value."}, {"quantity": "barrier, from the bound precursor to the saddle", "eV": {"r²SCAN+rVV10": 0.42, "HSE06-D3(BJ)": 0.32, "optB88-vdW": 0.4, "rev-vdW-DF2": 0.39}, "agreement": "The slab's 4 methods with dispersion span 0.10 eV, or 24% of r²SCAN+rVV10's value."}, {"quantity": "reaction energy with all the products on the surface, from the layer and the gas apart", "eV": {"r²SCAN+rVV10": -0.82, "HSE06-D3(BJ)": -0.96, "optB88-vdW": -0.9, "rev-vdW-DF2": -0.75}, "agreement": "The slab's 4 methods with dispersion agree on the sign, and span 0.21 eV, or 26% of r²SCAN+rVV10's value."}, {"quantity": "reaction energy with its last product in the gas, from the layer and the gas apart", "eV": {"r²SCAN+rVV10": -0.34, "HSE06-D3(BJ)": -0.39, "optB88-vdW": -0.28, "rev-vdW-DF2": -0.35}, "agreement": "The slab's 4 methods with dispersion agree on the sign, and span 0.11 eV, or 32% of r²SCAN+rVV10's value."}], "states": [{"state": "the reaction's top", "energy_eV": -0.53, "lengths_Å": {"Mo142–O112": 1.94, "Cl145–Al75": 2.43, "Mo142–Cl145": 2.61, "O112–Al75": 2.67}, "height_of_its_Mo_above_the_undisturbed_layer's_highest_heavy_atom_Å": 0.4, "bonded_neighbours_Å": {"Al75": "O89 1.81, O77 1.87, O69 1.88, O104 1.89, Cl145 2.43", "O112": "C111 1.44, Mo142 1.94", "Mo142": "O144 1.69, O143 1.69, O112 1.94, Cl146 2.32, Cl145 2.61", "Cl145": "Al75 2.43, Mo142 2.61"}, "bader_charges_e": {"Al75": 2.58, "O112": -1.13, "Mo142": 2.56, "Cl145": -0.75}, "gap_eV": {"r²SCAN+rVV10": 2.84, "HSE06-D3(BJ)": 4.05}, "dipole_e_Å": -0.67}, {"state": "the products on the surface", "energy_eV": -0.82, "lengths_Å": {"Mo142–O112": 1.86, "Cl145–Al75": 2.21, "Mo142–Cl145": 3.13, "O112–Al75": 4.11}, "height_of_its_Mo_above_the_undisturbed_layer's_highest_heavy_atom_Å": 1.5, "bonded_neighbours_Å": {"Al75": "O89 1.80, O77 1.87, O69 1.90, O104 1.92, Cl145 2.21", "O112": "C111 1.43, Mo142 1.86", "Mo142": "O144 1.68, O143 1.69, O112 1.86, Cl146 2.29", "Cl145": "Al75 2.21"}, "bader_charges_e": {"Al75": 2.57, "O112": -1.07, "Mo142": 2.57, "Cl145": -0.83}, "gap_eV": {"r²SCAN+rVV10": 3.16, "HSE06-D3(BJ)": 4.29}, "dipole_e_Å": -0.7}, {"state": "the surface without what leaves", "energy_eV": -0.34, "lengths_Å": {"Cl145–Al75": 2.19}, "bonded_neighbours_Å": {"Al75": "O89 1.80, O77 1.88, O69 1.90, O104 1.93, Cl145 2.19", "Cl145": "Al75 2.19"}, "bader_charges_e": {"Al75": 2.57, "Cl145": -0.84}, "gap_eV": {"r²SCAN+rVV10": 4.08, "HSE06-D3(BJ)": 5.12}, "dipole_e_Å": -0.27}], "positions_Å": {"the reaction's top": "O69 10.52 2.86 14.42; Al75 9.21 2.44 15.71; O77 9.20 0.84 14.72; O89 8.64 4.13 15.41; O104 7.75 1.55 16.50; C111 9.28 4.77 18.50; O112 9.72 3.45 18.12; Mo142 10.63 2.30 19.40; O143 9.49 1.26 20.07; O144 10.87 3.52 20.55; Cl145 10.80 1.17 17.05; Cl146 12.73 1.32 19.57"}}], "rates": {"celsius": [250, 400, 550], "gas_pressure_Pa": 10, "log10_collisions_with_a_site_per_second": [4.2, 4.2, 4.1], "the_whole_molecule": {"vibrations": "estimated", "entropy_of_adsorption_J_per_mol_K_at_400_C_and_1_bar": -199, "desorption": {"log10_prefactor_per_second_at_400_C": 18.4, "arrhenius_activation_energy_eV_at_400_C": {"r²SCAN+rVV10": 0.94, "rev-vdW-DF2": 0.81, "optB88-vdW": 1.02, "HSE06-D3(BJ)": 0.93}, "log10_rate_constant_per_second": {"r²SCAN+rVV10": [9.3, 11.3, 12.6], "rev-vdW-DF2": [10.5, 12.3, "at once"], "optB88-vdW": [8.5, 10.7, 12.1], "HSE06-D3(BJ)": [9.3, 11.4, 12.6], "spread": [2.0, 1.6, null]}}, "log10_share_of_sites_taken_if_it_did_not_react": {"r²SCAN+rVV10": [-5.1, -7.2, -8.5], "rev-vdW-DF2": [-6.3, -8.1, -9.3], "optB88-vdW": [-4.3, -6.6, -8.0], "HSE06-D3(BJ)": [-5.1, -7.2, -8.5], "spread": [2.0, 1.5, 1.3]}}, "reactions": [{"equation": "O–H* + MoO₂Cl₂ → O–MoO₂Cl* + HCl"}, {"equation": "[C₂H₅O]* + MoO₂Cl₂ → Cl* + [C₂H₅O]MoO₂Cl, where the inhibitor's group is in square brackets", "vibrations": "calculated and estimated", "over_its_transition_state_from_the_bound_molecule": {"log10_prefactor_per_second_at_400_C": 13.4, "arrhenius_activation_energy_eV_at_400_C": {"r²SCAN+rVV10": 0.56, "rev-vdW-DF2": 0.53, "optB88-vdW": 0.54, "HSE06-D3(BJ)": 0.46}, "log10_rate_constant_per_second": {"r²SCAN+rVV10": [8.0, 9.2, 10.0], "rev-vdW-DF2": [8.3, 9.5, 10.2], "optB88-vdW": [8.2, 9.4, 10.1], "HSE06-D3(BJ)": [9.0, 10.0, 10.6], "spread": [1.0, 0.8, 0.6]}}, "log10_reverse_rate_constant_per_second": {"r²SCAN+rVV10": [9.8, 10.5, 11.0], "rev-vdW-DF2": [9.6, 10.4, 10.9], "optB88-vdW": [10.0, 10.7, 11.2], "HSE06-D3(BJ)": [9.4, 10.3, 10.8], "spread": [0.6, 0.4, 0.4]}, "desorption_of_its_by_product": "at once", "log10_chance_that_a_colliding_molecule_reacts_before_it_leaves": {"r²SCAN+rVV10": [-1.3, -2.1, -2.6], "rev-vdW-DF2": [-2.2, -2.8, -3.2], "optB88-vdW": [-0.5, -1.4, -2.0], "HSE06-D3(BJ)": [-0.5, -1.4, -2.0], "spread": [1.7, 1.4, 1.2]}, "log10_rate_per_site_per_second_if_it_were_the_only_reaction": {"r²SCAN+rVV10": [2.9, 2.1, 1.5], "rev-vdW-DF2": [2.0, 1.3, 0.9], "optB88-vdW": [3.8, 2.8, 2.1], "HSE06-D3(BJ)": [3.8, 2.8, 2.1], "spread": [1.8, 1.5, 1.2]}}]}}, "run_times": ["annealing of the layer with the learned potential PET-MAD and D3(BJ), 2 runs (141 to 147 atoms): 629 to 1,452 s each on 16 vCPUs (AMD EPYC, Intel Xeon).", "search for the precursor's poses on the layer with the learned potential PET-MAD and D3(BJ), 2 runs (146 to 152 atoms): 780 to 1,190 s each on 16 vCPUs (AMD EPYC, Intel Xeon).", "search for the precursor's reaction in the layer with the learned potential PET-MAD and D3(BJ), 4 runs (146 to 152 atoms): 2,437 to 3,668 s each on 16 vCPUs (AMD EPYC).", "r²SCAN+rVV10 relaxation of a molecule in the DFT code, with the learned potential PET-MAD choosing the steps, 4 runs (2 to 12 atoms): 15 to 74 s each on 8 vCPUs (AMD EPYC, Intel Xeon).", "r²SCAN+rVV10 single point of a molecule in the DFT code, with a search for lower electronic states, 4 runs (2 to 12 atoms): 16 to 99 s each on 8 vCPUs (AMD EPYC).", "r²SCAN+rVV10 relaxation, with the learned potential PET-MAD choosing the steps, 24 runs (134 to 152 atoms): 27 to 263 s each on 16 vCPUs (AMD EPYC, Intel Xeon).", "anneals by molecular dynamics, and relaxations with a learned potential, and not DFT, 6 runs (146 to 152 atoms): 45 to 113 s each on one shared H100.", "r²SCAN+rVV10 single point, with a search for lower electronic states, 17 runs (134 to 152 atoms): 42 to 150 s each on 16 vCPUs (AMD EPYC, Intel Xeon).", "r²SCAN+rVV10 search for a saddle in the DFT code, with the learned potential PET-MAD choosing the steps, 5 runs (146 to 152 atoms): 67 to 341 s each on 16 vCPUs (AMD EPYC, Intel Xeon).", "rev-vdW-DF2 single point, with a search for lower electronic states, 3 runs (140 to 147 atoms): 45 to 57 s each on 16 vCPUs (AMD EPYC).", "optB88-vdW single point, with a search for lower electronic states, 3 runs (140 to 147 atoms): 51 to 72 s each on 16 vCPUs (AMD EPYC, Intel Xeon).", "HSE06-D3(BJ) single point, with a search for lower electronic states, 2 runs (141 to 147 atoms): 20 to 21 s each on one H200.", "ωB97M-V single point, with a search for lower electronic states (147 atoms): 27 s on one H200.", "rev-vdW-DF2 single point of a molecule in the DFT code, with a search for lower electronic states, 4 runs (2 to 12 atoms): 15 to 51 s each on 8 vCPUs (AMD EPYC, Intel Xeon).", "optB88-vdW single point of a molecule in the DFT code, with a search for lower electronic states, 4 runs (2 to 12 atoms): 11 to 57 s each on 8 vCPUs (AMD EPYC, Intel Xeon).", "HSE06-D3(BJ) single point of a molecule in the DFT code, with a search for lower electronic states, 2 runs (2 to 5 atoms): 14 to 23 s each on 8 vCPUs (AMD EPYC).", "ωB97M-V single point of a molecule in the DFT code, with a search for lower electronic states, 2 runs (2 to 5 atoms): 35 to 38 s each on 8 vCPUs (AMD EPYC).", "HSE06-D3(BJ) single point of a molecule in the DFT code, with a search for lower electronic states, 2 runs (12 atoms): 11 to 14 s each on one H200.", "ωB97M-V single point of a molecule in the DFT code, with a search for lower electronic states (12 atoms): 15 s on one H200.", "rev-vdW-DF2 single points on 7 structures in the DFT code, with a search for lower electronic states, 2 runs (146 to 152 atoms): 308 to 429 s each on 16 vCPUs (AMD EPYC).", "optB88-vdW single points on 7 structures in the DFT code, with a search for lower electronic states, 2 runs (146 to 152 atoms): 322 to 384 s each on 16 vCPUs (AMD EPYC).", "HSE06-D3(BJ) single points on 7 structures in the DFT code, with a search for lower electronic states, 2 runs (146 to 152 atoms): 82 to 87 s each on one H200.", "ωB97M-V single points on 7 structures in the DFT code, with a search for lower electronic states (152 atoms): 199 s on one H200.", "r²SCAN+rVV10 force constants by finite differences in the DFT code, 8 runs (141 to 152 atoms): 191 to 1,083 s each on 16 vCPUs (AMD EPYC, Intel Xeon).", "r²SCAN+rVV10 force constants by finite differences in the DFT code (5 atoms): 143 s on 8 vCPUs (AMD EPYC).", "HSE06-D3(BJ) single point, with a search for lower electronic states (140 atoms): 396 s on 16 vCPUs (Intel Xeon).", "ωB97M-V single point, with a search for lower electronic states (140 atoms): 379 s on 16 vCPUs (AMD EPYC)."]}